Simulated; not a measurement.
{"formula": "Mn3Fe2Ge3", "space_group": "P6_3/mcm", "property": "Bader charges", "method": {"name": "r²SCAN, with Bader's analysis of the density", "program": "our DFT code", "known_error": "In our tests on over 100 crystals, our DFT code's and VASP's mean charges of an element differed by 0.01 e in the median, and by about 0.3 e at most, in perchlorates, where our DFT code's match a calculation with all the electrons."}, "notes": ["A Bader charge is not an oxidation state: in a salt it's usually smaller, and in an alloy it also counts how the atoms share the space.", "Our own script averages the atoms' charges, and gives any maximum of the density on a bond between two like atoms of a non-metal or metalloid to those atoms.", "Electrons between the atoms, as in an electride, count as an atom's unless the density has a maximum there.", "The remaining notes are on the crystal's structure and ground state.", "r²SCAN puts the magnetic metals Cr, Fe and Co too low in energy beside many of their compounds, so one that has been made can seem unstable, most of all where that element is among its competing phases.", "r²SCAN can give a metal moments that are too large, or that the real one lacks, and can choose the wrong order.", "r²SCAN's large moments on Mn made several metals' volumes over 5% too large in our tests."], "values": {"mean_charges_e": {"Mn": 0.56, "Fe": 0.19, "Ge": -0.69}, "mean_basin_volumes_Å3": {"Mn": 12.6, "Fe": 11.2, "Ge": 16.4}}, "structure": {"cell": {"a": 7.183, "c": 4.895}, "sites": [["Mn", "6g", 0.2432, 0, 0.25], ["Fe", "4d", "1/3", "2/3", 0], ["Ge", "6g", 0.6061, 0, 0.25]], "relaxed_in": "r²SCAN", "starting_structure": "a calculated one from the Alexandria database"}, "ground_state": {"method": "r²SCAN", "program": "our DFT code", "energy_above_hull_meV_per_atom": 15, "magnetic_order": "ferromagnetic"}, "run_times": {"this_property": ["Our DFT code, r²SCAN single point with Bader charges (16 atoms, 490 k-points, spin-polarised): 34 s on 16 vCPUs (AMD EPYC)."]}}